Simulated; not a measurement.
{"formula": "Ca4As2S", "space_group": "I-42d", "property": "surface energy and band edges", "of": {"face": "(0 0 1)", "terminations": ["half a plane of Ca, with S at 0.54 Å beneath it as cut", "half a plane of Ca, with 2 As at 0.57 Å beneath it as cut"]}, "method": {"name": "r²SCAN on a slab", "program": "dft"}, "notes": ["The cut leaves half of one plane on each side, and a face that ends in a whole plane can have very different values.", "The cut breaks 12.9 Ca–As (2.91 to 3.26 Å) and 7.7 Ca–S (2.89 to 3.26 Å) bonds per nm², for the two new faces together.", "The slab's two sides differ, so its energy and stress are their means, and any pair of numbers is in the order of the terminations.", "The slab is bare and stoichiometric. A learned potential (PET-OMat) chose its cut.", "The remaining notes are on the crystal's structure and ground state.", "The gap in r²SCAN is typically 20 to 30% too narrow, by our tests."], "caution": "Some of these results are doubtful; see the notes after them.", "structure": {"cell": {"a": 8.803, "c": 8.877}, "sites": [["Ca", "16e", 0.0694, 0.1849, 0.3102], ["As", "8d", 0.3679, 0.25, 0.125], ["S", "4a", 0, 0, 0]], "relaxed_in": "r²SCAN", "starting_structure": "a calculated one from the Alexandria database", "slab": {"atoms": 70, "thickness_A": 22.2, "surface_cell": {"a": 8.8, "b": 8.8, "gamma": 90.0}}}, "values": {"mean_surface_energy_J_per_m2": null, "ionisation_energy_eV": null, "electron_affinity_eV": null}, "ground_state": {"method": "r²SCAN", "program": "dft", "energy_above_hull_meV_per_atom": 17, "magnetic_order": "none"}, "notes_on_the_results": {"notes": ["As cut, the slab has an electric field inside, from a polar cut or from charge that passes between its sides, and it wasn't relaxed. Another termination of this face needn't have one. Such a field tilts a slab's levels, and makes its energy depend on its thickness. So its figures are unreliable, and none is given as a value."], "on_the_method": {"known_error": "None applies, since it gives no value."}}, "run_times": {"this_property": ["The learned potential PET-OMat, first guess at the structure, which DFT may not use (14 atoms): 6 s on 4 vCPUs (AMD EPYC).", "The learned potential PET-OMat, screening and relaxations of candidate slabs, 4 runs (at most 128 atoms): from 66 s (1 face) to 5.0 min (12 faces) on 16 vCPUs, summing to 8.5 min.", "r²SCAN single point, 31 runs: from 9 s (28 atoms, 36 k-points) to 7.6 min (84 atoms, 32 k-points, cell with vacuum) on 16 vCPUs, summing to 56 min.", "r²SCAN single point, 5 runs: from 12 s (14 atoms, 36 k-points) to 76 s (42 atoms, 4 k-points, cell with vacuum) on 4 vCPUs (Intel Xeon), summing to 2.7 min.", "r²SCAN relaxation in a fixed cell, 8 runs (cell with vacuum): from 15 s (42 atoms, 4 k-points, 5 steps) to 8.6 min (140 atoms, 6 k-points, 7 steps) on 16 vCPUs, summing to 16 min.", "r²SCAN single point with band energies, 5 runs (cell with vacuum): from 96 s (70 atoms, 9 k-points, bands at 20 k-points) to 14 min (140 atoms, 8 k-points, bands at 17 k-points) on 16 vCPUs, summing to 25 min.", "r²SCAN single point with band energies (14 atoms, 3×3×3 k-mesh, bands at 1 k-point): 8 s on 4 vCPUs (Intel Xeon).", "HSE06 single point with band energies (14 atoms, 3×3×3 k-mesh, bands at 1 k-point): 13 s on 16 vCPUs (AMD EPYC).", "HSE06 single point, 4 runs (cell with vacuum): from 41 s (42 atoms, 4 k-points) to 8.9 min (56 atoms, 6 k-points) on 16 vCPUs, summing to 13 min.", "r²SCAN single point, 4 runs: from 9 s (14 atoms, 54 k-points) to 4.1 min (42 atoms, 9 k-points, cell with vacuum) on 4 vCPUs, summing to 8.1 min.", "r²SCAN relaxation in a fixed cell, 2 runs (42 atoms, 4 k-points, cell with vacuum): 69 s (5 steps) and 79 s (4 steps) on 4 vCPUs.", "Together these used 32 vCPU-hours.", "These runs were for 9 cuts of its faces together."]}}